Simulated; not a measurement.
{"formula": "Cs2KMn3Cl9", "space_group": "R3m", "property": "refractive index and optical absorption", "method": {"name": "r²SCAN+U+rVV10 by independent particles, moved to HSE06's gap, without excitons, local fields, phonons or spin–orbit coupling", "program": "dft", "known_error": "We have no test on magnets, and in our tests on 54 other crystals with direct gaps over 1.2 eV, it missed the refractive index measured below the gap by 3% on average."}, "notes": ["In a magnet one shift for all transitions is crude, and those within an ion's own shell, which colour many such crystals, are missing.", "The onsets share the error of HSE06's gap. We have no test on such salts of divalent manganese, and in our tests on ten ionic halides without moments, to which it gave 4 to 6 eV, HSE06 was 1.1 to 2.6 eV narrower than the measured band gap.", "The remaining notes are on the crystal's structure and ground state.", "In our tests on five chlorides and bromides, the gap in r²SCAN with a U was up to 1.5 eV too narrow.", "r²SCAN+U+rVV10 can choose the wrong magnetic order, or give one to a crystal that really has none."], "values": {"refractive_index_at_long_wavelengths": 1.74, "electronic_permittivity": 3.03, "refractive_index_at_589_nm": 1.77, "refractive_index_at_589_nm_by_polarisation": {"across c": 1.76, "along c": 1.78}, "birefringence_at_long_wavelengths": 0.014, "birefringence_at_589_nm": 0.015, "abbe_number": 42, "onset_of_direct_absorption_at_1_per_μm_eV": 5.3, "onset_above_band_gap_eV": 0.0, "onset_of_direct_absorption_at_10_per_μm_eV": 6.05, "direct_absorption_at_589_nm_per_μm": 0, "efficiency_of_an_ideal_solar_cell_0.5_μm_thick_by_direct_absorption_percent": 0.0}, "structure": {"cell": {"a": 7.159, "c": 27.101}, "sites": [["Cs", "3a", 0, 0, 0], ["Cs", "3a", 0, 0, 0.2202], ["K", "3a", 0, 0, 0.4452], ["Mn", "3a", 0, 0, 0.6057], ["Mn", "3a", 0, 0, 0.7201], ["Mn", "3a", 0, 0, 0.8347], ["Cl", "9b", 0.1617, 0.8383, 0.7769], ["Cl", "9b", 0.1649, 0.8351, 0.5521], ["Cl", "9b", 0.1715, 0.8285, 0.3301]], "relaxed_in": "r²SCAN+U+rVV10 (U = 1.7 eV on Mn)", "starting_structure": "a calculated one, made by putting other elements into a structure from the Materials Project or the Crystallography Open Database and relaxing it with the learned potential PET-OMat"}, "ground_state": {"method": "r²SCAN+U+rVV10", "program": "dft", "energy_above_hull_meV_per_atom": 14, "magnetic_order": "antiferromagnetic"}, "notes_on_the_results": {"notes": ["Every transition is moved up by 0.87 eV, which makes the least direct gap 5.30 eV, as in HSE06. That is also its band gap.", "The transition across r²SCAN+U+rVV10's least direct gap is weak: its Kane energy 2|p|²/m is 0.55 eV, as a mean over polarisations (0.82 across c and 0.00 along c). That is summed over the 2 transitions within about 0.03 eV of the lowest. The first transition at that point whose mean Kane energy is 1 eV or more lies 1.17 eV higher.", "Some polarisation reaches 1 per μm at 5.30 eV, and at 5.43 eV all of them do, a spread of 0.13 eV. By axis, it is first reached at 5.30 eV across c and 5.43 eV along c.", "Up to 12 eV, the mean ε₂, smoothed by 0.1 eV, has peaks of 2.7 at 7.1 eV, 3.6 at 8.7 eV and 3.9 at 9.9 eV."]}, "run_times": {"this_property": ["HSE06 single point with band energies (30 atoms, 16 k-points, bands at 2 k-points, spin-polarised): 2.0 min on 32 vCPUs (Intel Xeon).", "r²SCAN+U+rVV10 single point with independent-particle optics (30 atoms, 64 k-points, 308 bands, k·p interpolation between the k-points, spin-polarised): 3.1 min on 16 vCPUs (Intel Xeon).", "r²SCAN+U+rVV10 single point with independent-particle optics (30 atoms, 64 k-points, 1 k-point for the optics, 101 empty bands, spin-polarised): 45 s on 16 vCPUs (AMD EPYC).", "Together these used 2.1 vCPU-hours."]}}